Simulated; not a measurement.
{"formula": "CuGaSeS", "space_group": "Cc", "property": "Seebeck coefficient against doping and temperature", "of": {"carriers": "electrons"}, "method": {"name": "Boltzmann equation at a constant relaxation time, on r²SCAN's bands with spin–orbit coupling", "program": "The DFT code and BoltzTraP2 26.3.1", "known_error": "In our tests on 18 doped crystals with gaps under 1 eV in r²SCAN, it missed 76 measured coefficients by 24 μV/K in the median, and nine in ten by under 100."}, "notes": ["BoltzTraP2 interpolated the bands from 398 k-points that symmetry leaves distinct, and misses further points near the edges by about 2 meV.", "Each mass is that of one parabolic band with as many electrons and the same conductivity or Seebeck coefficient. Those are of the electrons alone, and count the undoped crystal's own among them.", "The values without an axis are for grains of all orientations side by side. In so low a symmetry the axes are the conductivity's principal ones, which are found anew at each doping and temperature.", "While one sign of carrier conducts, the coefficient depends on how the relaxation time changes with energy, and not on its length. The second set of values has scattering in proportion to the density of states, which in doped crystals missed measurements by more, nearly always falling short, and sometimes had the wrong sign.", "Doping only moves the Fermi level in the static crystal's bands, which is crude at 10²¹ per cm³. Phonon drag and polarons are left out, and whether the crystal can be so doped or so heated isn't calculated.", "The remaining notes are on the crystal's structure and ground state.", "r²SCAN puts Cu's and Ag's filled d levels too high, so such a compound's gap is typically 0.6 to 1.1 eV too narrow, and can close."], "caution": "Some of these results are doubtful; see the notes after them.", "values": {"net_doping_per_cm3": [1e+18, 1e+19, 1e+20, 1e+21], "seebeck_coefficient_microvolt_per_K": {"300 K": [-239, -86, -25, null], "600 K": [-331, -154, -51, null], "900 K": [-386, -205, -80, null]}, "seebeck_coefficient_with_scattering_by_density_of_states_microvolt_per_K": {"300 K": [-186, -48, -2, null], "600 K": [-270, -98, -6, null], "900 K": [-322, -138, -14, null]}, "seebeck_coefficient_by_axis_microvolt_per_K": {"best conducting": {"300 K": [-239, -86, -25, null], "600 K": [-331, -154, -51, null], "900 K": [-386, -205, -81, null]}, "second": {"300 K": [-238, -86, -25, null], "600 K": [-331, -154, -51, null], "900 K": [-385, -205, -81, null]}, "third": {"300 K": [-239, -87, -25, null], "600 K": [-332, -154, -50, null], "900 K": [-387, -206, -79, null]}}, "conductivity_over_relaxation_time_1e18_per_ohm_m_s": {"300 K": [0.19, 1.7, 11, null], "600 K": [0.17, 1.6, 11, null], "900 K": [0.16, 1.5, 10, null]}, "conductivity_over_relaxation_time_by_axis_1e18_per_ohm_m_s": {"best conducting": {"300 K": [0.2, 1.8, 11, null], "600 K": [0.18, 1.7, 11, null], "900 K": [0.16, 1.5, 11, null]}, "second": {"300 K": [0.19, 1.7, 11, null], "600 K": [0.17, 1.6, 10, null], "900 K": [0.16, 1.4, 9.9, null]}, "third": {"300 K": [0.19, 1.7, 11, null], "600 K": [0.17, 1.5, 10, null], "900 K": [0.15, 1.4, 9.9, null]}}, "undoped_seebeck_coefficient_microvolt_per_K": {"600 K": -522, "900 K": -354}, "undoped_seebeck_coefficient_with_scattering_by_density_of_states_microvolt_per_K": {"600 K": -753, "900 K": -493}, "undoped_seebeck_coefficient_by_axis_microvolt_per_K": {"best conducting": {"600 K": -379, "900 K": -290}, "second": {"600 K": -563, "900 K": -412}, "third": {"600 K": -653, "900 K": -367}}, "undoped_conductivity_over_relaxation_time_1e18_per_ohm_m_s": {"600 K": 0.00061, "900 K": 0.023}, "undoped_conductivity_over_relaxation_time_by_axis_1e18_per_ohm_m_s": {"best conducting": {"600 K": 0.00068, "900 K": 0.025}, "second": {"600 K": 0.00058, "900 K": 0.022}, "third": {"600 K": 0.00057, "900 K": 0.022}}, "undoped_carriers_of_each_sign_per_cm3": {"600 K": 3000000000000000.0, "900 K": 1.3e+17}, "fermi_level_above_the_conduction_band_bottom_eV": {"300 K": [0.0, 0.11, 0.42, null], "600 K": [-0.07, 0.09, 0.4, null], "900 K": [-0.16, 0.05, 0.38, null]}, "conductivity_mass_in_electron_masses": {"300 K": [0.15, 0.16, 0.26, null], "600 K": [0.16, 0.18, 0.27, null], "900 K": [0.18, 0.19, 0.28, null]}, "seebeck_mass_in_electron_masses": {"300 K": [0.13, 0.14, 0.18, null], "600 K": [0.14, 0.15, 0.18, null], "900 K": [0.15, 0.16, 0.2, null]}, "highest_power_factor_over_relaxation_time_1e10_W_per_m_K2_s": {"300 K": 1.4, "600 K": 3.8, "900 K": 7.2}, "doping_at_that_power_factor_per_cm3": {"300 K": 4e+18, "600 K": 1e+19, "900 K": 2e+20}, "seebeck_coefficient_at_that_power_factor_microvolt_per_K": {"300 K": -136, "600 K": -134, "900 K": -70}, "with_a_coefficient_of_at_least_100_microvolt_per_K": {"highest_power_factor_over_relaxation_time_1e10_W_per_m_K2_s": {"900 K": 6.9}, "doping_at_that_power_factor_per_cm3": {"900 K": 3e+19}, "seebeck_coefficient_at_that_power_factor_microvolt_per_K": {"900 K": -132}}, "gap_of_these_bands_eV": 0.9}, "structure": {"cell": {"a": 7.725, "b": 7.727, "c": 6.614, "beta": 125.33}, "sites": [["Cu", "4a", 0, 0.1403, 0], ["Ga", "4a", 0.0201, 0.3806, 0.5007], ["Se", "4a", 0.1366, 0.1216, 0.7502], ["S", "4a", 0.139, 0.3764, 0.2509]], "relaxed_in": "r²SCAN", "starting_structure": "a calculated one from the Open Quantum Materials Database"}, "ground_state": {"method": "r²SCAN", "program": "dft", "energy_above_hull_meV_per_atom": 5, "magnetic_order": "none"}, "notes_on_the_results": {"notes": ["The bands have a gap of 0.90 eV, against a gap of 0.90 eV without spin–orbit coupling.", "Within 0.3 eV of their bottom, the conduction bands have minima at Γ (one valley).", "The undoped values hang on the gap, and the coefficient above all on the assumption that electrons and holes have the same relaxation time. At 600 K they hold only for a perfect crystal, since a real one's defects can outnumber so few carriers. At 300 K the gap is too wide for the sums to give them.", "A null Seebeck coefficient at one doping is where the Fermi level would lie over 0.5 eV beyond the gap, which wasn't calculated.", "The highest power factor is sought among the dopings of 10¹⁷ to 10²¹ per cm³ that give the coefficient the carriers' own sign, and leave the Fermi level within 0.5 eV of the gap. At 900 K it is still rising at one of those limits. At 900 K its coefficient is under 100 μV/K in size, so the carriers' own conduction of heat would leave a poor thermoelectric."]}, "run_times": {"this_property": ["r²SCAN+SOC single point with band energies, 4 runs (8 atoms, 128 k-points): from 22 s (bands at 29 k-points) to 45 s (bands at 72 k-points) on 16 vCPUs (AMD EPYC), summing to 2.5 min.", "BoltzTraP2, band interpolation and Boltzmann transport (8 atoms, 12 bands, 398 irreducible k-points): 28 s on 4 vCPUs (AMD EPYC).", "BoltzTraP2, band interpolation and search for valleys (8 atoms, 12 bands, 398 irreducible k-points): 22 s on 4 vCPUs (AMD EPYC).", "Together these used 44 vCPU-minutes."]}}